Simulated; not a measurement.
{"series": "O K edges: perfect cells of amorphous InGaZnO₄", "what_changes": "its density, by the room that its melt was given", "about": "These values are gathered from the members' own records, and the series may have further members that aren't given here. A pair of members is compared in the methods that have both. The methods disagree on it if two put it in opposite orders, each by more than any stated margin, and it's otherwise too close to tell if one is within that margin. Signs are counted likewise. A percentage is null where the mean size is within the margin. Agreement between methods doesn't show that they're right.", "quantities": [{"quantity": "the mean over a film of the edge of an O drawn at random, in eV", "methods_and_checks": ["Plane-wave PAW DFT in VASP 6.6.1, with the potentials In_d, Ga_d_GW, Zn, O and H, at 450 eV, in a periodic amorphous cell of about 72 metal atoms, made self-consistent at the one k-point (¼, ¼, ¼). Each run begins with a rough one in PBEsol, which in a charged cell gives a BRMIX warning, as it starts from neutral atoms. Every run is a single point at a structure that r²SCAN relaxed in our DFT code, in a cell that a learned potential had quenched. The O K edge is the absorption of X-rays by one O's 1s electron, in the dipole approximation, as the mean of three polarisations. The cell is made self-consistent, without spin, with a whole 1s electron or half of one taken from that O and from the cell, in the meta-GGA r²SCAN or LAK. With that density held, the empty levels are found at four special k-points. A line's energy is its level, plus the cost in total energy of the whole hole in the same functional, plus one constant for each method, which puts crystalline ZnO's highest peak at 537.6 eV, the median of seven published spectra, which span 1.1 eV. Lines are Gaussians, 1 eV wide at half height, and there are no vibrations or excitations of a second electron. Everything is for 528 to 548 eV. The edge is where the cross-section first reaches 0.25 Mb, the mean energy is weighted by it, and a peak is a maximum that stands out by 3% of the highest. An initial-state shift is the depth of r²SCAN's 1s level with no hole, less the mean in the perfect cell. The O were drawn at random. In, Ga and Zn count as bonded to O within 2.65, 2.35 and 2.5 Å, and to H within 2.45, 2.2 and 2.25, and H to O within 1.3. At three sites in r²SCAN with a whole hole, a 3×3×3 mesh in place of the four k-points changed the cross-section by 1% on average, and moved the edge and peaks by at most 0.1 eV, though a faint peak can come or go. No larger cell was tried, and no second code has repeated a spectrum. Six measured peaks of crystalline β-Ga₂O₃, In₂O₃ and Mg(OH)₂ were compared with our nearest ones. On the scale that we had fixed beforehand, from the highest peaks of ZnO and MgO, r²SCAN's with a whole hole were 1.0 eV off on average, or 30% of the peaks' spacing, which misses our bar of 15%. That matched different peaks of MgO, so after seeing the spectra we set the scale here on ZnO alone. On it the miss is 0.5 eV (15%) with a whole hole in either functional, which is no fresh test. Half a hole does as well on the oxides, but gives no separate first peak in the hydroxide. The heights weren't checked, and we found no measured spectrum of a film like these or of a defect. The methods share their atoms, so they can agree on a difference that is only the sample's scatter."], "members": [{"member": "5.84 g/cm³, cooled at 10 K/ps", "note": "Over 64 values, with a standard error of about 0.06.", "r²SCAN, whole hole": 532.16, "r²SCAN, half a hole": 532.08, "LAK, whole hole": 532.11}, {"member": "5.53 g/cm³, cooled at 10 K/ps", "note": "Over 64 values, with a standard error of about 0.06.", "r²SCAN, whole hole": 532.04, "r²SCAN, half a hole": 532.03, "LAK, whole hole": 531.95}, {"member": "5.24 g/cm³, cooled at 10 K/ps", "note": "Over 64 values, with a standard error of about 0.06.", "r²SCAN, whole hole": 532.13, "r²SCAN, half a hole": 532.12, "LAK, whole hole": 532.04}, {"member": "4.75 g/cm³, cooled at 10 K/ps", "note": "Over 64 values, with a standard error of about 0.07.", "r²SCAN, whole hole": 531.86, "r²SCAN, half a hole": 531.86, "LAK, whole hole": 531.78}], "agreement": {"margin": 0.1, "all methods": {"on_each_member's_sign": {"agree": 4, "disagree": 0}, "on_each_pair's_order": {"agree": 3, "disagree": 0, "too_close_to_tell": 3}}, "r²SCAN, half a hole against r²SCAN, whole hole": {"on_each_member's_sign": {"agree": 4, "disagree": 0}, "on_each_pair's_order": {"agree": 3, "disagree": 0, "too_close_to_tell": 3}, "mean_difference": -0.025, "mean_absolute_difference_as_percent_of_the_mean_size": 0.0, "mean_absolute_difference_in_changes_between_members_as_percent_of_their_mean_size": 24.2}, "LAK, whole hole against r²SCAN, whole hole": {"on_each_member's_sign": {"agree": 4, "disagree": 0}, "on_each_pair's_order": {"agree": 4, "disagree": 0, "too_close_to_tell": 2}, "mean_difference": -0.0775, "mean_absolute_difference_as_percent_of_the_mean_size": 0.0, "mean_absolute_difference_in_changes_between_members_as_percent_of_their_mean_size": 13.1}}}, {"quantity": "the mean over a film of the mean energy of an O drawn at random, in eV", "methods_and_checks": ["Plane-wave PAW DFT in VASP 6.6.1, with the potentials In_d, Ga_d_GW, Zn, O and H, at 450 eV, in a periodic amorphous cell of about 72 metal atoms, made self-consistent at the one k-point (¼, ¼, ¼). Each run begins with a rough one in PBEsol, which in a charged cell gives a BRMIX warning, as it starts from neutral atoms. Every run is a single point at a structure that r²SCAN relaxed in our DFT code, in a cell that a learned potential had quenched. The O K edge is the absorption of X-rays by one O's 1s electron, in the dipole approximation, as the mean of three polarisations. The cell is made self-consistent, without spin, with a whole 1s electron or half of one taken from that O and from the cell, in the meta-GGA r²SCAN or LAK. With that density held, the empty levels are found at four special k-points. A line's energy is its level, plus the cost in total energy of the whole hole in the same functional, plus one constant for each method, which puts crystalline ZnO's highest peak at 537.6 eV, the median of seven published spectra, which span 1.1 eV. Lines are Gaussians, 1 eV wide at half height, and there are no vibrations or excitations of a second electron. Everything is for 528 to 548 eV. The edge is where the cross-section first reaches 0.25 Mb, the mean energy is weighted by it, and a peak is a maximum that stands out by 3% of the highest. An initial-state shift is the depth of r²SCAN's 1s level with no hole, less the mean in the perfect cell. The O were drawn at random. In, Ga and Zn count as bonded to O within 2.65, 2.35 and 2.5 Å, and to H within 2.45, 2.2 and 2.25, and H to O within 1.3. At three sites in r²SCAN with a whole hole, a 3×3×3 mesh in place of the four k-points changed the cross-section by 1% on average, and moved the edge and peaks by at most 0.1 eV, though a faint peak can come or go. No larger cell was tried, and no second code has repeated a spectrum. Six measured peaks of crystalline β-Ga₂O₃, In₂O₃ and Mg(OH)₂ were compared with our nearest ones. On the scale that we had fixed beforehand, from the highest peaks of ZnO and MgO, r²SCAN's with a whole hole were 1.0 eV off on average, or 30% of the peaks' spacing, which misses our bar of 15%. That matched different peaks of MgO, so after seeing the spectra we set the scale here on ZnO alone. On it the miss is 0.5 eV (15%) with a whole hole in either functional, which is no fresh test. Half a hole does as well on the oxides, but gives no separate first peak in the hydroxide. The heights weren't checked, and we found no measured spectrum of a film like these or of a defect. The methods share their atoms, so they can agree on a difference that is only the sample's scatter."], "members": [{"member": "5.84 g/cm³, cooled at 10 K/ps", "note": "Over 64 values, with a standard error of about 0.04.", "r²SCAN, whole hole": 538.56, "r²SCAN, half a hole": 538.86, "LAK, whole hole": 538.53}, {"member": "5.53 g/cm³, cooled at 10 K/ps", "note": "Over 64 values, with a standard error of about 0.03.", "r²SCAN, whole hole": 538.55, "r²SCAN, half a hole": 538.86, "LAK, whole hole": 538.5}, {"member": "5.24 g/cm³, cooled at 10 K/ps", "note": "Over 64 values, with a standard error of about 0.03.", "r²SCAN, whole hole": 538.52, "r²SCAN, half a hole": 538.85, "LAK, whole hole": 538.47}, {"member": "4.75 g/cm³, cooled at 10 K/ps", "note": "Over 64 values, with a standard error of about 0.03.", "r²SCAN, whole hole": 538.52, "r²SCAN, half a hole": 538.84, "LAK, whole hole": 538.47}], "agreement": {"margin": 0.05, "all methods": {"on_each_member's_sign": {"agree": 4, "disagree": 0}, "on_each_pair's_order": {"agree": 0, "disagree": 0, "too_close_to_tell": 6}}, "r²SCAN, half a hole against r²SCAN, whole hole": {"on_each_member's_sign": {"agree": 4, "disagree": 0}, "on_each_pair's_order": {"agree": 0, "disagree": 0, "too_close_to_tell": 6}, "mean_difference": 0.315, "mean_absolute_difference_as_percent_of_the_mean_size": 0.1, "mean_absolute_difference_in_changes_between_members_as_percent_of_their_mean_size": null}, "LAK, whole hole against r²SCAN, whole hole": {"on_each_member's_sign": {"agree": 4, "disagree": 0}, "on_each_pair's_order": {"agree": 0, "disagree": 0, "too_close_to_tell": 6}, "mean_difference": -0.045, "mean_absolute_difference_as_percent_of_the_mean_size": 0.0, "mean_absolute_difference_in_changes_between_members_as_percent_of_their_mean_size": null}}}]}